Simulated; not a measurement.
{"formula": "Ni14GaSn", "space_group": "P4/mmm", "property": "magnetic moments under pressure", "method": {"name": "r²SCAN, from cells of slightly less and more volume with the shape and atoms relaxed, at 0 K", "program": "dft", "known_error": "In our tests of r²SCAN on three strongly magnetic metals, the net moment's fall with pressure was within 12% of the measured one in two of them, but three times too small in YFe₂, and in 29 crystals whose d ln m/d ln V was 1 or more, another meta-GGA found no magnetic order in half, and typically differed by a factor of two in the rest."}, "notes": ["The values leave out spin–orbit coupling.", "The remaining notes are on the crystal's structure and ground state.", "r²SCAN can give a metal moments that are too large, or that the real one lacks, and can choose the wrong order."], "caution": "The crystal's structure or ground state is in some doubt; see the notes after the results.", "values": {"log_moment_slope_with_log_volume": 0.82, "hydrostatic_bulk_modulus_GPa": 202}, "structure": {"cell": {"a": 5.041, "c": 7.065}, "sites": [["Ni", "1a", 0, 0, 0], ["Ni", "1c", 0.5, 0.5, 0], ["Ni", "2e", 0, 0.5, 0.5], ["Ni", "2f", 0, 0.5, 0], ["Ni", "8r", 0.2458, 0.2458, 0.2378], ["Ga", "1b", 0, 0, 0.5], ["Sn", "1d", 0.5, 0.5, 0.5]], "relaxed_in": "r²SCAN", "starting_structure": "a calculated one from the Alexandria database"}, "ground_state": {"method": "r²SCAN", "program": "dft", "energy_above_hull_meV_per_atom": 42, "magnetic_order": "ferromagnetic", "kind_of_order_is_decided_in_this_method": false}, "notes_on_the_results": {"notes": ["With 2% less and more volume (steps of 0.02 in ln V), and the shape and atoms relaxed, in the same magnetic order, the pressure changes by +4.24 and −3.85 GPa, which is a bulk modulus of 202 GPa. Each 1% of volume changes a by 0.33% and c by 0.33%.", "The integral of the spin density's size, which is 0.63 μB per atom, changes by −1.68% when squeezed and by +1.59% when stretched, so d ln m/d ln V is 0.82. The net moment changes by −0.102 and +0.091 μB per formula unit.", "The remaining notes are on the crystal's structure and ground state.", "The magnetic order is undecided, since the lowest states are too close to rank with confidence."]}, "run_times": {"this_property": ["r²SCAN relaxation in a fixed cell, 5 runs (16 atoms, 490 k-points, spin-polarised): from 37 s (1 step) to 86 s (3 steps) on 16 vCPUs (Intel Xeon), summing to 5.4 min."]}}